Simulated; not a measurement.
{"formula": "PdCrSnO6", "space_group": "P4_2nm", "property": "relaxed structure and formation energy", "method": {"name": "r²SCAN", "program": "dft", "known_error": "On oxides and halides in our tests, it missed measured formation enthalpies by 0.07 eV per atom and volumes by 1% on average. Its competing phases and elements may have used any of our builds. Put on one zero, their energies agreed within 0.13 meV per atom in nine of ten, but about one magnetic run in fifty ended in another state."}, "notes": ["A learned potential took the relaxation's first steps, and DFT finished it. No distortion of lower symmetry was looked for, except any that an order of spins or orbitals brings, so the crystal may be unstable against one.", "The values with spin–orbit coupling rest on a further run, with no atom moved and the spins started along c. All the others leave it out.", "The hull is built from a list of measured and predicted phases of these elements, in the same method. Most of those were relaxed by a learned potential and then loosely by DFT, which in a few left the potential's cell as it was.", "In our tests the cohesive energies of 22 transition metals missed by 0.4 eV per atom on average, and a compound carries its elements' errors in proportion.", "A label such as O1 counts that element's sites, in the structure's order.", "Our list of phases has no other structure of this formula, so none was compared.", "Its gap is called direct or indirect in the zone of the magnetic cell, which is twice as large as the crystal's primitive cell and folds its bands.", "r²SCAN can choose the wrong magnetic order, or give one to a crystal that really has none."], "caution": "Some of these results are doubtful; see the notes after them.", "structure": {"cell": {"a": 4.562, "c": 9.26}, "sites": [["Pd", "2a", 0, 0, 0], ["Cr", "2a", 0, 0, 0.3348], ["Sn", "2a", 0, 0, 0.6662], ["O", "4c", 0.185, 0.185, 0.1728], ["O", "4c", 0.1931, 0.1931, 0.4927], ["O", "4c", 0.2049, 0.2049, 0.8359]], "relaxed_in": "r²SCAN", "before_relaxation": {"source": "a calculated one from the Alexandria database", "space_group": "P4_2nm", "cell": {"a": 4.635, "c": 9.424}, "sites": [["Pd", "2a", 0, 0, 0], ["Cr", "2a", 0, 0, 0.3344], ["Sn", "2a", 0, 0, 0.6658], ["O", "4c", 0.1851, 0.1851, 0.1721], ["O", "4c", 0.1929, 0.1929, 0.4932], ["O", "4c", 0.2028, 0.2028, 0.8356]]}}, "values": {"formation_energy_eV_per_atom": -1.441, "energy_above_hull_meV_per_atom": 69, "cohesive_energy_eV_per_atom": 4.54, "band_gap_eV": 0.56, "gap_is_direct": false, "least_direct_gap_eV": 0.59, "density_g_per_cm3": 6.43, "volume_Å3_per_atom": 10.71, "magnetic_order": "antiferromagnetic", "kind_of_order_is_decided_in_this_method": true, "net_moment_μB_per_formula_unit": 0.0, "formation_energy_with_spin_orbit_eV_per_atom": -1.44, "band_gap_with_spin_orbit_eV": 0.55, "dimensions_of_bonding": 3, "is_polar": true, "nearest_neighbours_Å": {"Cr–O": 1.9, "Pd–O": 1.98, "Sn–O": 2.03}, "neighbours": {"Pd": "6 O (2 at 1.98, 2 at 2.00 and 2 at 2.01 Å) [PdO₆ octahedron, angles 73 to 102°]", "Cr": "6 O (2 at 1.90 and 4 at 1.92 Å) [CrO₆ octahedron, angles 77 to 101°]", "Sn": "6 O (4 at 2.03 and 2 at 2.05 Å) [SnO₆ octahedron, angles 76 to 102°]", "O1": "1 Cr at 1.92 Å, 1 Pd at 2.00 Å and 1 Sn at 2.03 Å", "O2": "1 Cr at 1.92 Å, 1 Pd at 1.98 Å and 1 Sn at 2.03 Å", "O3": "1 Cr at 1.90 Å, 1 Pd at 2.01 Å and 1 Sn at 2.05 Å"}, "shortest_distances_of_other_pairs_Å": {"Cr–Sn": 3.07, "Pd–Sn": 3.09, "Pd–Cr": 3.1}, "lowest_mixture_of_other_formulas": [{"formula": "Cr5O12", "space_group": "Pbcn", "share_of_atoms": 0.378, "formation_energy_eV_per_atom": -1.969, "structure_is_from": "the Materials Project"}, {"formula": "SnO2", "space_group": "P4_2/mnm", "share_of_atoms": 0.333, "formation_energy_eV_per_atom": -1.869, "structure_is_from": "the Materials Project"}, {"formula": "Pd2O3", "space_group": "Cmmm", "share_of_atoms": 0.222, "formation_energy_eV_per_atom": -0.51, "structure_is_from": "OQMD"}, {"formula": "PdO2", "space_group": "Pnnm", "share_of_atoms": 0.067, "formation_energy_eV_per_atom": -0.449, "structure_is_by_analogy": true}], "energy_above_that_mixture_meV_per_atom": 69}, "notes_on_the_results": {"notes": ["Through its 6 O, Pd shares edges with 1 Cr and 1 Sn, and corners with 4 Cr and 4 Sn. Through its 6 O, Cr shares edges with 1 Pd and 1 Sn, and corners with 4 Pd and 4 Sn. Through its 6 O, Sn shares edges with 1 Pd and 1 Cr, and corners with 4 Pd and 4 Cr.", "The formation energy is relative to fcc Pd (ferromagnetic in r²SCAN, unlike the real metal; the moments lower that metal by about 10 meV per Pd atom), antiferromagnetic bcc Cr, grey Sn and O₂ molecules.", "Without a U, the gap in r²SCAN of a compound with moments on an open d shell can be several times too narrow."]}, "run_times": {"relaxation_and_ground_state": ["The learned potential PET-OMat, first guess at the structure, which DFT may not use (18 atoms): 11 s on 4 vCPUs (AMD EPYC).", "r²SCAN single point, 10 runs (18 atoms): from 14 s (100 k-points, light settings) to 47 s (200 k-points, spin-polarised) on 4 vCPUs (AMD EPYC), summing to 4.5 min.", "r²SCAN single point, 12 runs (spin-polarised): from 11 s (18 atoms, 128 k-points, light settings) to 37 s (36 atoms, 64 k-points, light settings) on 16 vCPUs (AMD EPYC), summing to 4.8 min.", "r²SCAN relaxation, 2 runs (spin-polarised): 17 s (18 atoms, 100 k-points, 6 steps) and 39 s (36 atoms, 64 k-points, 4 steps) on 16 vCPUs (AMD EPYC).", "r²SCAN single point with band energies, 4 runs (36 atoms, spin-polarised): from 22 s (32 k-points, bands at 14 k-points) to 57 s (100 k-points, bands at 39 k-points) on 16 vCPUs (AMD EPYC), summing to 2.5 min.", "r²SCAN+SOC single point with band energies (36 atoms, 32 k-points, bands at 14 k-points): 3.3 min on 16 vCPUs (AMD EPYC).", "Together these used 3.4 vCPU-hours."]}}